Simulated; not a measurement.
{"formula": "MoS2", "space_group": "R3m", "property": "core-level shift in X-ray photoemission", "of": {"line": "Mo 3d", "reference": "molybdenum, in space group 229"}, "method": {"name": "r²SCAN without spin–orbit coupling, with a core electron taken out of one atom in a supercell of 48 atoms, and the valence electrons relaxed (ΔSCF). Our own script subtracts the reference crystal's result", "program": "VASP 6.6.1, with our DFT code and pydefect 0.10.1 for a charged supercell's images", "known_error": "In our tests on 31 lines of mostly covalent crystals with a gap and no oxygen or halogen, it missed the measured shifts by 0.3 eV on average, usually too high, and by about 0.9 in diamond, AlN and ZnS, while in ionic oxides most shifts were about 1 eV too high."}, "notes": ["The hole leaves the supercell charged. The screening part includes a correction of +0.20 eV for its periodic images, with the electrons' permittivity of 5.9 to 14.8 that our DFT code gives in r²SCAN.", "Counted from the valence band's top, as the known error's measurements of such crystals are too, a shift tells as much of that top as of the atom's charge. Counted from the Fermi level, as most spectra are, the line would lie higher by up to that top's real distance from the conduction band. The top is r²SCAN's, whose error differs between kinds of state, so a small shift between two crystals with unlike tops may be the functional's.", "A positive shift is a higher binding energy than the reference's. The initial-state part is from the level's depth in the ground state, and the screening part is positive where the hole is screened less well than in the reference. Satellites, vibrations and surfaces are left out.", "The level's depth is from the crystal's own cell, and the screening part from two runs of the supercell with the same settings, with the hole and without. There the hole's atom is a species of its own, and the others may have softer PAW files.", "The reference was calculated at its measured structure."], "caution": "The crystal's structure or ground state is in some doubt; see the notes after the results.", "values": {"binding_energy_from_the_valence_band_top_eV": 228.69, "binding_energy_shift_eV": 0.79, "initial_state_part_eV": 0.56, "screening_part_eV": 0.23, "counted_from": "the valence band's top", "reference_counted_from": "the Fermi level"}, "structure": {"cell": {"a": 3.175, "c": 18.582}, "sites": [["Mo", "3a", 0, 0, 0], ["S", "3a", 0, 0, 0.2497], ["S", "3a", 0, 0, 0.417]], "relaxed_in": "r²SCAN+rVV10", "starting_structure": "a measured one from the Crystallography Open Database"}, "ground_state": {"method": "r²SCAN+rVV10", "program": "our DFT code", "energy_above_hull_meV_per_atom": 0, "magnetic_order": "none"}, "notes_on_the_results": {"notes": ["The remaining notes are on the crystal's structure and ground state.", "At its size, the gap in r²SCAN+rVV10 is typically 20 to 40% too narrow, by our tests, and can be under half the real one."]}, "run_times": {"this_property": ["Our DFT code, r²SCAN DFPT permittivity and Born charges with their ground state (3 atoms, 722 k-points, further k-points of its own for the field's response): 11 s on 4 vCPUs (AMD EPYC).", "pydefect, image-charge correction: 2 s on 4 vCPUs (AMD EPYC).", "Its runs, timed or not, include those on its reference."]}}